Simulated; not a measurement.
{"formula": "MnCo5Zn2", "space_group": "I4/mmm", "property": "relaxed structure and formation energy", "method": {"name": "r²SCAN", "program": "dft", "known_error": "On magnetic metals in our tests, it missed measured formation enthalpies by 0.08 eV per atom and volumes by 2% on average. Its competing phases and elements may have used any of our builds. Put on one zero, their energies agreed within 0.13 meV per atom in nine of ten, but about one magnetic run in fifty ended in another state."}, "notes": ["A learned potential took the relaxation's first steps, and DFT finished it. No distortion of lower symmetry was looked for, except any that an order of spins or orbitals brings, so the crystal may be unstable against one.", "The hull is built from a list of measured and predicted phases of these elements, in the same method. Most of those were relaxed by a learned potential and then loosely by DFT, which in a few left the potential's cell as it was.", "In our tests the cohesive energies of 22 transition metals missed by 0.4 eV per atom on average, and a compound carries its elements' errors in proportion.", "The states at the Fermi level are averaged over about 0.1 eV.", "A label such as Co1 counts that element's sites, in the structure's order.", "The formation energy is relative to antiferromagnetic δ-Mn (lower in r²SCAN than its usual form), ferromagnetic fcc Co (lower in r²SCAN than its usual form) and hcp Zn.", "Our list of phases has no other structure of this formula, so none was compared.", "r²SCAN puts the magnetic metals Cr, Fe and Co too low in energy beside many of their compounds, so one that has been made can seem unstable, most of all where that element is among its competing phases. In our tests, the formation energies of CoSb, Co₂P, Zr₂Co, HfCo₂, FeGe, FeSi and Cr₃Si lay about 0.1 to 0.2 eV per atom above measured ones, but those of Pt's alloys with Cr or Fe (CrPt₃, FePt, FePt₃ and Fe₃Pt) lay about as far below.", "r²SCAN can give a metal moments that are too large, or that the real one lacks, and can choose the wrong order."], "values": {"formation_energy_eV_per_atom": -0.018, "energy_above_hull_meV_per_atom": 67, "cohesive_energy_eV_per_atom": 3.74, "band_gap_eV": 0.0, "states_at_fermi_level_per_eV_per_atom": 0.44, "unenhanced_sommerfeld_coefficient_mJ_per_K2_per_mol_of_atoms": 1.05, "density_g_per_cm3": 8.55, "volume_Å3_per_atom": 11.66, "magnetic_order": "antiferromagnetic", "kind_of_order_is_decided_in_this_method": true, "net_moment_μB_per_formula_unit": 0.0, "dimensions_of_bonding": 3, "is_polar": false, "nearest_neighbours_Å": {"Co–Co": 2.44, "Mn–Co": 2.44, "Co–Zn": 2.51}, "neighbours": {"Mn": "12 Co (8 at 2.44 and 4 at 2.86 Å) and 2 Zn at 2.84 Å", "Co1": "8 Co at 2.44 Å, 2 Zn at 2.84 Å and 4 Mn at 2.86 Å", "Co2": "2 Mn at 2.44 Å, 7 Co (2 at 2.44, 1 at 2.72 and 4 at 2.86 Å) and 4 Zn at 2.51 Å", "Zn": "9 Co (8 at 2.51 and 1 at 2.84 Å), 1 Mn at 2.84 Å and 4 Zn at 2.86 Å"}, "lowest_mixture_of_other_formulas": [{"formula": "Co2Zn3", "space_group": "P4_132", "share_of_atoms": 0.417, "formation_energy_eV_per_atom": -0.069, "structure_is_from": "our own calculations"}, {"formula": "MnCo2", "space_group": "Cmmm", "share_of_atoms": 0.375, "formation_energy_eV_per_atom": -0.151, "structure_is_from": "our own calculations"}, {"formula": "Co", "share_of_atoms": 0.208}], "energy_above_that_mixture_meV_per_atom": 67}, "structure": {"cell": {"a": 4.051, "c": 11.364}, "sites": [["Mn", "2a", 0, 0, 0], ["Co", "2b", 0, 0, 0.5], ["Co", "8g", 0, 0.5, 0.1199], ["Zn", "4e", 0, 0, 0.25]], "relaxed_in": "r²SCAN", "before_relaxation": {"source": "a calculated one from the Alexandria database", "space_group": "I4/mmm", "cell": {"a": 4.062, "c": 11.375}, "sites": [["Mn", "2a", 0, 0, 0], ["Co", "2b", 0, 0, 0.5], ["Co", "8g", 0, 0.5, 0.1187], ["Zn", "4e", 0, 0, 0.25]]}}, "run_times": {"relaxation_and_ground_state": ["The learned potential PET-OMat, first guess at the structure, which DFT may not use (8 atoms): 9 s on 4 vCPUs (AMD EPYC).", "r²SCAN single point, 20 runs (spin-polarised): from 8 s (8 atoms, 100 k-points) to 59 s (8 atoms, 512 k-points, light settings) on 4 vCPUs (AMD EPYC), summing to 9.6 min.", "r²SCAN single point, 9 runs (16 atoms, spin-polarised): from 11 s to 17 s (both of those: 256 k-points, light settings) on 16 vCPUs (AMD EPYC), summing to 2.2 min.", "r²SCAN relaxation, 3 runs (spin-polarised): from 14 s (8 atoms, 400 k-points, 7 steps) to 28 s (16 atoms, 200 k-points, 6 steps) on 16 vCPUs (AMD EPYC), summing to 61 s.", "r²SCAN single point with band energies (16 atoms, 432 k-points, bands at 115 k-points, spin-polarised): 27 s on 16 vCPUs (AMD EPYC).", "Together these used 98 vCPU-minutes."]}}